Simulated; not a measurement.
{"material": "amorphous SiO₂/largely crystalline HfO₂ with an oxide layer of 50% La and 50% Y", "family": "dipole layers between amorphous silica and largely crystalline hafnia", "design": {"dopant": "Y", "codopant": "La", "share": 50}, "added_cations_1e14_per_cm2": {"La": 3.63, "Y": 3.63}, "method": "Learned potentials made this structure. NEP89 quenched the two films, and PET-MAD relaxed them, and then, with every mass set to 25 u, melted the middle of the stack at 5000 K, held it at 3200 K for 4.5 ps, cooled it to 1400 K in 9 ps and then to 100 K, and relaxed it. r²SCAN at 500 eV (PAW, Γ point, dipole correction) then relaxed it for up to 12 steps, towards 0.12 eV/Å. Atoms tagged 0 stayed where the potentials put them, and those tagged 2 moved as one body. The undoped stacks' and crystalline oxides' values were calculated beforehand in the DFT code, with the same PAW files. A threshold shift is the vacuum step of a blank, which is the same stack with a layer of HfO₂, less this stack's.", "check_against_measurements": "This method missed its check: for six elements, differences between mean shifts were 0.32 V off, where 0.25 was allowed and predicting no change gives 0.44. That supports a large change's direction, and not its size. The other quantities are unchecked. Measured with Y alone, in other stacks: −0.14 V for 0.1 nm of its oxide, and −0.22 V for 0.7 nm (Zheng et al., IEEE Transactions on Electron Devices, 2022).", "limits": "There is no silicon channel, gate metal or fixed charge, and the layer was put at the interface by hand. The potentials have no explicit long-range electrostatics. PET-MAD's energies favour large dipoles more than r²SCAN's do, so it probably exaggerates differences between layers. The slab's free faces can set its gap. The melt's height is fixed by an assumed volume for each oxide, which the added thickness mostly repeats.", "note": "This is one small glass. Its step scatters from glass to glass by 0.6 to 1.2 V, depending on the layer, so only the mean of many is a prediction. A state's shares are as the DFT code divides it among the atoms, and another division would give other shares.", "zero_of_the_shifts": "The blank only adds HfO₂ to HfO₂, which should shift nothing, yet its vacuum step lies 0.26 ± 0.05 V from that of the stack with no layer, for an unknown cause. So the zero of these shifts is unsure by about that much, and those from the blank were mostly more negative than the measured ones.", "threshold_shift_of_all_cells_V": {"mean": -0.47, "standard_error": 0.073, "cells": 127, "mean_from_the_stack_with_no_layer": -0.209}, "r2SCAN": {"vacuum_step_hafnia_less_silica_eV": -1.275, "slab_gap_eV": 4.1, "highest_filled_state_shares": {"O": 0.95, "Si": 0.04, "Hf": 0.01, "Y": 0.01, "La": 0.0}, "lowest_empty_state_shares": {"O": 0.39, "Si": 0.0, "Hf": 0.55, "Y": 0.0, "La": 0.05}, "threshold_shift_V": 0.478, "largest_force_left_eV_per_angstrom": 0.076, "dopants": {"La": {"effective_coordination_number": 5.73, "oxygen_bond_angstrom": 2.443, "share_of_its_oxygens_on_Si": 0.41, "share_of_its_oxygens_on_Hf": 0.59}, "Y": {"effective_coordination_number": 5.58, "oxygen_bond_angstrom": 2.275, "share_of_its_oxygens_on_Si": 0.3, "share_of_its_oxygens_on_Hf": 0.7}}, "Si_O_Si_bridges": 42, "oxygens_on_one_Si": 12, "O_O_bonds": 0}, "structure_from_the_learned_potentials": {"cell_angstrom": [10.5, 10.5, 29.0], "elements": "O Si O O Si O O O Si O O O Si Si O O Si O O Si Si Si O O O O O O O Si Si O O Si O Si Si O Si O O O O O O O Si O O Si O Si O Si O Si O O O Si O O O Si O O Si Si O O O O O O Hf O O Hf O Hf O Hf O O Hf O O O O O O Hf O O Hf Hf O O Hf O Hf O O O O O O Hf Hf Hf O Hf O Hf Hf O Hf O O O O Hf O O O Hf Hf O O Hf O O O Hf O O Hf O O O Hf O O O O Y O Y La O La La O O O Y O O O La O O O Y", "tags": "11101001111001111000000001101101110011010000100011111010011010010000101122212222121121212211212111112211211111222112112211221221122212111222122111111111111111111111", "positions_angstrom": [[9.284, 1.993, 14.464], [9.222, 9.246, 12.088], [5.89, 6.057, 9.026], [5.727, 4.44, 7.196], [1.655, 8.436, 11.398], [9.86, 3.636, 5.796], [4.069, 10.345, 7.535], [7.359, 7.676, 10.145], [8.2, 0.815, 14.18], [6.917, 3.874, 9.598], [2.495, 7.704, 12.55], [3.89, 1.062, 5.192], [5.192, 7.603, 5.98], [5.982, 0.87, 10.843], [0.745, 4.936, 10.008], [3.139, 5.916, 9.155], [1.521, 6.165, 9.232], [2.062, 2.992, 5.545], [9.553, 6.292, 5.954], [6.739, 4.906, 8.353], [4.602, 10.347, 5.989], [10.162, 10.208, 6.422], [0.714, 2.523, 7.732], [4.682, 3.587, 5.108], [3.867, 2.398, 7.451], [8.534, 8.054, 12.958], [2.121, 1.302, 12.325], [0.279, 1.008, 5.625], [8.93, 2.314, 8.983], [8.394, 8.569, 9.263], [3.622, 2.554, 5.831], [1.241, 7.47, 10.15], [4.898, 1.456, 11.825], [5.969, 8.162, 10.903], [6.201, 0.14, 6.157], [4.479, 6.776, 8.824], [0.879, 4.336, 14.123], [0.596, 1.375, 10.159], [4.22, 1.172, 8.477], [3.107, 1.363, 9.638], [7.399, 4.626, 5.22], [4.439, 8.884, 5.282], [8.222, 4.952, 7.667], [5.248, 6.187, 5.185], [5.633, 1.104, 9.249], [1.017, 6.368, 7.661], [5.783, 4.693, 5.603], [9.318, 7.638, 8.29], [9.914, 6.04, 12.117], [10.416, 4.686, 11.402], [2.212, 9.757, 10.695], [2.056, 0.879, 10.774], [8.908, 0.149, 12.812], [8.778, 4.847, 6.12], [6.178, 9.757, 11.159], [7.301, 9.563, 6.66], [8.658, 9.953, 5.881], [6.667, 1.249, 14.134], [0.768, 3.888, 12.535], [10.303, 7.266, 7.045], [7.394, 1.695, 11.02], [10.142, 0.188, 7.976], [4.367, 7.405, 7.35], [8.063, 2.901, 10.2], [7.586, 9.566, 8.262], [0.325, 8.695, 6.392], [10.347, 1.604, 8.743], [0.586, 2.57, 6.117], [8.991, 3.862, 11.161], [6.732, 8.081, 6.257], [9.144, 9.367, 10.461], [4.652, 7.954, 9.952], [8.795, 9.492, 21.878], [5.296, 6.77, 22.077], [1.796, 8.244, 23.463], [6.954, 5.521, 20.268], [3.537, 1.848, 23.886], [0.042, 0.407, 22.356], [5.289, 4.24, 21.88], [0.042, 5.656, 22.363], [0.925, 9.353, 15.217], [5.298, 8.243, 23.467], [0.268, 1.054, 16.491], [5.474, 10.488, 18.121], [7.043, 0.406, 22.364], [7.32, 3.156, 19.384], [7.041, 1.845, 23.892], [10.352, 8.979, 18.571], [0.046, 9.539, 23.83], [1.793, 6.769, 22.075], [2.575, 10.099, 17.824], [8.794, 9.863, 19.732], [1.792, 1.52, 22.071], [2.153, 7.408, 16.896], [8.79, 2.992, 23.468], [1.736, 9.606, 19.674], [3.599, 5.23, 20.078], [4.818, 3.878, 14.458], [5.898, 3.99, 16.098], [8.708, 5.734, 18.09], [1.79, 2.992, 23.464], [7.049, 9.539, 23.84], [5.018, 2.225, 16.869], [5.031, 2.337, 19.408], [3.545, 7.1, 23.886], [7.427, 8.437, 19.27], [4.899, 7.766, 18.631], [5.562, 9.319, 19.713], [9.807, 9.867, 16.649], [6.786, 1.644, 18.172], [0.042, 1.845, 23.888], [3.543, 5.656, 22.362], [8.794, 6.77, 22.076], [3.32, 6.549, 18.37], [3.749, 1.3, 18.233], [8.792, 1.523, 22.074], [1.448, 3.986, 19.63], [9.466, 7.741, 16.374], [3.548, 9.542, 23.838], [0.047, 7.097, 23.891], [0.109, 0.214, 20.307], [8.752, 4.546, 19.688], [5.301, 9.49, 21.882], [5.293, 1.519, 22.078], [7.543, 2.923, 16.703], [8.796, 8.243, 23.464], [7.042, 5.655, 22.365], [3.128, 0.474, 15.035], [6.785, 5.69, 15.295], [3.542, 0.406, 22.361], [7.033, 4.288, 23.841], [1.799, 9.491, 21.877], [2.307, 2.358, 18.987], [5.29, 2.994, 23.466], [1.774, 5.158, 18.105], [1.897, 5.594, 14.234], [5.44, 4.256, 19.747], [8.784, 4.242, 21.883], [7.047, 7.096, 23.892], [1.79, 4.241, 21.881], [2.819, 9.223, 15.983], [0.035, 4.288, 23.837], [3.538, 4.291, 23.838], [5.2, 5.081, 17.758], [2.092, 7.677, 19.505], [4.597, 1.714, 13.878], [5.848, 7.166, 12.198], [0.199, 6.831, 18.07], [0.221, 7.305, 14.257], [8.468, 0.414, 18.021], [7.748, 5.93, 12.985], [4.048, 6.441, 13.768], [10.178, 3.366, 18.808], [3.606, 10.454, 20.137], [0.024, 5.538, 20.243], [1.023, 1.034, 14.205], [0.338, 8.948, 12.309], [4.238, 8.057, 15.265], [8.398, 10.135, 15.315], [7.105, 7.11, 17.223], [7.03, 0.338, 20.233], [9.965, 4.901, 14.779], [1.297, 3.065, 15.01], [9.829, 3.001, 16.38]]}, "structure_after_r2SCAN": {"cell_angstrom": [10.5, 10.5, 29.0], "elements": "O Si O O Si O O O Si O O O Si Si O O Si O O Si Si Si O O O O O O O Si Si O O Si O Si Si O Si O O O O O O O Si O O Si O Si O Si O Si O O O Si O O O Si O O Si Si O O O O O O Hf O O Hf O Hf O Hf O O Hf O O O O O O Hf O O Hf Hf O O Hf O Hf O O O O O O Hf Hf Hf O Hf O Hf Hf O Hf O O O O Hf O O O Hf Hf O O Hf O O O Hf O O Hf O O O Hf O O O O Y O Y La O La La O O O Y O O O La O O O Y", "tags": "11101001111001111000000001101101110011010000100011111010011010010000101122212222121121212211212111112211211111222112112211221221122212111222122111111111111111111111", "positions_angstrom": [[9.306, 2.221, 14.186], [9.308, 9.371, 11.966], [5.904, 6.072, 9.028], [5.727, 4.44, 7.196], [1.754, 8.525, 11.316], [9.86, 3.636, 5.796], [4.069, 10.345, 7.535], [7.376, 7.711, 10.136], [8.206, 1.059, 13.89], [6.908, 3.889, 9.601], [2.612, 7.949, 12.543], [3.89, 1.062, 5.192], [5.192, 7.603, 5.98], [5.999, 0.938, 10.779], [0.794, 4.916, 9.942], [3.175, 5.873, 9.132], [1.565, 6.156, 9.207], [2.062, 2.992, 5.545], [9.553, 6.292, 5.954], [6.739, 4.906, 8.353], [4.602, 10.347, 5.989], [10.162, 10.208, 6.422], [0.714, 2.523, 7.732], [4.682, 3.587, 5.108], [3.867, 2.398, 7.451], [8.593, 8.191, 12.799], [2.241, 1.323, 12.256], [0.279, 1.008, 5.625], [8.931, 2.327, 8.94], [8.414, 8.59, 9.236], [3.622, 2.554, 5.831], [1.369, 7.46, 10.144], [4.874, 1.538, 11.687], [5.964, 8.265, 10.812], [6.201, 0.14, 6.157], [4.479, 6.776, 8.824], [1.047, 4.4, 13.987], [0.601, 1.394, 10.16], [4.22, 1.172, 8.477], [3.11, 1.459, 9.594], [7.399, 4.626, 5.22], [4.439, 8.884, 5.282], [8.222, 4.952, 7.667], [5.248, 6.187, 5.185], [5.662, 1.126, 9.182], [1.017, 6.368, 7.661], [5.783, 4.693, 5.603], [9.318, 7.638, 8.29], [10.019, 6.075, 12.002], [10.461, 4.684, 11.327], [2.286, 9.814, 10.544], [2.096, 0.921, 10.713], [9.064, 0.32, 12.627], [8.778, 4.847, 6.12], [6.2, 9.833, 11.096], [7.301, 9.563, 6.66], [8.658, 9.953, 5.881], [6.707, 1.566, 13.774], [0.772, 3.836, 12.447], [10.303, 7.266, 7.045], [7.422, 1.726, 10.978], [10.142, 0.188, 7.976], [4.367, 7.405, 7.35], [8.082, 2.926, 10.158], [7.586, 9.566, 8.262], [0.325, 8.695, 6.392], [10.347, 1.604, 8.743], [0.586, 2.57, 6.117], [9.016, 3.913, 11.077], [6.732, 8.081, 6.257], [9.176, 9.455, 10.352], [4.65, 8.016, 9.879], [8.692, 9.692, 21.344], [5.193, 6.969, 21.543], [1.694, 8.443, 22.929], [6.847, 5.708, 19.739], [3.435, 2.047, 23.353], [-0.06, 0.606, 21.823], [5.186, 4.439, 21.346], [-0.06, 5.855, 21.83], [0.926, 9.581, 14.838], [5.195, 8.442, 22.933], [0.249, 1.19, 16.177], [5.308, 10.722, 17.542], [6.941, 0.605, 21.83], [7.188, 3.292, 19.003], [6.939, 2.045, 23.358], [10.223, 9.121, 18.146], [-0.057, 9.738, 23.296], [1.691, 6.968, 21.541], [2.512, 10.168, 17.395], [8.671, 10.067, 19.233], [1.69, 1.719, 21.537], [1.977, 7.535, 16.32], [8.687, 3.191, 22.934], [1.638, 9.777, 19.202], [3.488, 5.394, 19.526], [4.9, 4.162, 13.987], [5.997, 4.228, 15.648], [8.582, 5.879, 17.588], [1.687, 3.191, 22.93], [6.946, 9.738, 23.306], [5.077, 2.446, 16.134], [4.871, 2.578, 18.607], [3.442, 7.299, 23.353], [7.282, 8.692, 18.727], [4.744, 7.956, 18.244], [5.359, 9.598, 19.188], [9.758, 10.012, 16.252], [6.69, 1.836, 17.69], [-0.061, 2.044, 23.354], [3.441, 5.856, 21.828], [8.692, 6.969, 21.542], [3.207, 6.726, 17.844], [3.601, 1.506, 17.281], [8.69, 1.722, 21.54], [1.411, 4.112, 19.112], [9.403, 7.932, 15.939], [3.445, 9.741, 23.304], [-0.056, 7.296, 23.357], [0.015, 0.428, 19.783], [8.632, 4.713, 19.188], [5.198, 9.689, 21.348], [5.191, 1.718, 21.544], [7.579, 3.179, 16.357], [8.694, 8.442, 22.93], [6.94, 5.854, 21.831], [3.226, 0.776, 15.156], [6.789, 5.946, 14.818], [3.44, 0.605, 21.827], [6.93, 4.487, 23.307], [1.697, 9.69, 21.343], [2.251, 2.572, 18.252], [5.187, 3.193, 22.932], [1.655, 5.317, 17.596], [2.062, 5.635, 13.894], [5.338, 4.414, 19.216], [8.681, 4.441, 21.349], [6.944, 7.295, 23.358], [1.687, 4.44, 21.347], [2.82, 9.324, 15.622], [-0.068, 4.487, 23.303], [3.436, 4.49, 23.304], [5.183, 5.29, 17.229], [1.96, 7.831, 18.949], [4.567, 1.964, 13.713], [5.824, 7.298, 12.102], [0.059, 6.958, 17.641], [0.332, 7.369, 14.07], [8.404, 0.64, 17.567], [7.77, 6.07, 12.629], [4.18, 6.544, 13.66], [10.097, 3.48, 18.432], [3.493, 10.606, 19.683], [-0.082, 5.714, 19.715], [0.896, 1.225, 13.954], [0.406, 9.031, 12.14], [4.405, 8.151, 15.294], [8.285, 10.368, 15.009], [6.927, 7.402, 16.764], [6.882, 0.555, 19.702], [10.204, 5.005, 14.729], [1.505, 3.135, 14.85], [9.864, 3.173, 16.16]]}, "run_times": ["melt and quench of 2 cells with the learned potential PET-MAD, 64 runs (164 atoms): 2,555 to 6,030 s each on 4 vCPUs (AMD EPYC, Intel Xeon).", "r²SCAN relaxation, 128 runs (164 atoms): 91 to 1,056 s each on 16 vCPUs (AMD EPYC, Intel Xeon).", "HSE06 single point, 4 runs (164 atoms): 394 to 1,043 s each on 16 vCPUs (AMD EPYC, Intel Xeon)."]}